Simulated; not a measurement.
{"formula": "PdPt14Zn", "space_group": "Amm2", "property": "Bader charges", "method": {"name": "r²SCAN, with Bader's analysis of the density", "program": "our DFT code", "known_error": "In our tests on over 100 crystals, our DFT code's and VASP's mean charges of an element differed by 0.01 e in the median, and by about 0.3 e at most, in perchlorates, where our DFT code's match a calculation with all the electrons."}, "notes": ["Sites are numbered by element in the order of the structure's list, and are given only where an element's atoms differ by 0.05 e or more.", "A Bader charge is not an oxidation state: in a salt it's usually smaller, and in an alloy it also counts how the atoms share the space.", "Our own script averages the atoms' charges, and gives any maximum of the density on a bond between two like atoms of a non-metal or metalloid to those atoms.", "Electrons between the atoms, as in an electride, count as an atom's unless the density has a maximum there.", "The values leave out spin–orbit coupling."], "structure": {"cell": {"a": 9.245, "b": 5.498, "c": 9.557}, "sites": [["Pd", "2a", 0, 0, 0], ["Pt", "2b", 0.5, 0, 0.1758], ["Pt", "2b", 0.5, 0, 0.6749], ["Pt", "4c", 0.2436, 0, 0.3399], ["Pt", "4c", 0.2489, 0, 0.8386], ["Pt", "4d", 0, 0.2484, 0.7503], ["Pt", "4e", 0.5, 0.2496, 0.4256], ["Pt", "8f", 0.2459, 0.249, 0.5884], ["Zn", "2a", 0, 0, 0.5023]], "relaxed_in": "r²SCAN", "starting_structure": "a calculated one from the Alexandria database"}, "values": {"mean_charges_e": {"Pd": 0.08, "Pt": -0.06, "Zn": 0.79}, "charges_of_unlike_sites_e": {"Pt1": -0.01, "Pt2": -0.01, "Pt3": -0.07, "Pt4": -0.02, "Pt5": -0.16, "Pt6": -0.02, "Pt7": -0.08}, "mean_basin_volumes_Å3": {"Pd": 14.1, "Pt": 15.6, "Zn": 10.0}}, "ground_state": {"method": "r²SCAN", "program": "our DFT code", "energy_above_hull_meV_per_atom": 37, "magnetic_order": "none"}, "run_times": {"this_property": ["Our DFT code, r²SCAN single point with Bader charges (16 atoms, 1,008 k-points): 91 s on 16 vCPUs (Intel Xeon)."]}}